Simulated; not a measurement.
{"formula": "TiSe2", "space_group": "R-3m", "property": "orbital make-up of the electronic states", "method": {"name": "r²SCAN+rVV10, with Löwdin's projections of the states", "program": "our DFT code", "known_error": "In our tests on 61 crystals, our DFT code and VASP agreed within 0.05 eV on a centre and 1 point on a share nine times in ten, but another choice of orbitals often changes a share by 10 to 60% of itself, and typically moves a centre by 0.1 eV, or by 0.3 for an early metal's d and 0.7 for a metal's p."}, "notes": ["Our DFT code projects the states on free atoms' orbitals, made orthogonal by Löwdin's method, and our own script averages over energy, so counts and shares are approximate.", "A shell's centre is the mean energy of the middle 80% of its filled states, over all its element's atoms, and its marks are the means around their 10% and 90% points. Its count includes its share of the bonds, so a formally empty shell has one too.", "Energies are from the Fermi level, and states are counted down to −17 eV. A shell may have gaps between its marks, so its centre is a mean and needn't be a level. Weight in a distant band can pull a mark far out, and the centre too.", "Densities of states are of both spins, and are converged to about 5%, except beside narrow peaks and in dips. Those at the Fermi level are averaged over about 0.1 eV, so beside a steep edge they take in its tail.", "The rest of the states lies in shells that aren't named, such as most elements' outer s, or in no orbital, as between the atoms. Most metals' empty p shells aren't projected on, so their neighbours' counts and shares take in part of that weight.", "These states are calculated without spin–orbit coupling, which would split Se 4p."], "caution": "The crystal's structure or ground state is in some doubt; see the notes after the results.", "values": {"filled_shells": {"Ti 3d": {"electrons_per_atom": 2.7, "centre_eV": -2.99, "lower_mark_eV": null, "upper_mark_eV": -1.4}, "Se 4p": {"electrons_per_atom": 4.5, "centre_eV": -2.97, "lower_mark_eV": -4.7, "upper_mark_eV": -1.3}}, "states_at_the_fermi_level_per_eV_per_atom": 0.18, "mean_states_per_eV_per_atom_in_ranges_from_the_fermi_level": {"−1.5 to 0 eV": 0.36, "−0.3 to 0 eV": 0.1, "0 to 0.3 eV": 0.36, "0 to 1.5 eV": 0.9}, "shares_at_the_fermi_level_percent": {"Ti 3d": 67, "Se 4p": 29, "the rest": 4}, "states_at_the_fermi_level_per_eV_per_atom_of_its_element": {"Ti 3d": 0.37, "Se 4p": 0.08}}, "structure": {"cell": {"a": 3.541, "c": 18.835}, "sites": [["Ti", "3a", 0, 0, 0], ["Se", "6c", 0, 0, 0.2524]], "relaxed_in": "r²SCAN+rVV10", "starting_structure": "a calculated one from the Open Quantum Materials Database"}, "ground_state": {"method": "r²SCAN+rVV10", "program": "our DFT code", "energy_above_hull_meV_per_atom": 11, "magnetic_order": "none"}, "notes_on_the_results": {"notes": ["Part of Ti 3d lies far down, among the s bands, which pull its lower mark down to −7.1 eV, so that isn't given as a value.", "Within 1.5 eV of the Fermi level the density of states, per eV and atom and averaged over about 0.1 eV, is highest (2.50) at +1.40 eV. Within 1.5 eV of the Fermi level it is lowest (0.092) at −0.15 eV.", "The remaining notes are on the crystal's structure and ground state.", "The crystal lies 11 meV per atom above another structure of this formula, in space group P-3m1."]}, "run_times": {"this_property": ["Our DFT code, r²SCAN+rVV10 single point with density of states (3 atoms, 12×12×12 k-mesh, 22×22×22 k-mesh for the density of states): 14 s on 16 vCPUs (AMD EPYC)."]}}